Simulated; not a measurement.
{"formula": "Zn2InVO6", "space_group": "C2/c", "property": "effective masses", "method": {"name": "r²SCAN without spin–orbit coupling or phonons, as the bare bands' conductivity masses, averaged over each edge's carriers at 300 K", "program": "The DFT code and BoltzTraP2 26.3.1", "known_error": "We have no test on bands as narrow as its holes', whose masses depend strongly on the functional, and whose real carriers often hop as small polarons, while in our tests the electrons' masses of 12 semiconductors were 8% off HSE06's."}, "notes": ["A carrier's mass is the harmonic mean over directions.", "The distance to the next band is the least at one k-point, among the states within 0.1 eV of the edge.", "Coordinates of k are in the reciprocal axes of the conventional cell.", "The remaining notes are on the crystal's structure and ground state.", "In our tests on thirteen oxides of pentavalent V, the gap in r²SCAN was from 13% narrower than the measured one to 30% wider, and more often wider."], "values": {"electron_mass_mₑ": 1.6, "electron_masses_by_direction_mₑ": {"along b": 1.3, "at 10° from a": 1.4, "at 10° from the normal to the ab plane": 2.9}, "electron_density_of_states_mass_mₑ": 2.2, "effective_density_of_conduction_states_at_300_K_per_cm3": 8.3e+19, "conduction_bottom_at": "Γ", "distance_to_the_next_conduction_band_eV": 0.01, "hole_mass_mₑ": 3.8, "hole_masses_by_direction_mₑ": {"along b": 1.7, "at 3° from the normal to the bc plane": 6.3, "at 3° from c": 16}, "hole_density_of_states_mass_mₑ": 6.6, "effective_density_of_valence_states_at_300_K_per_cm3": 4.3e+20, "valence_top_at": "near k = (0.82, 0, 0.29)", "distance_to_the_next_valence_band_eV": 0.0}, "structure": {"cell": {"a": 11.574, "b": 6.658, "c": 6.624, "beta": 105.14}, "sites": [["Zn", "8f", 0.2341, 0.093, 0.1414], ["In", "4e", 0, 0.8535, 0.25], ["V", "4e", 0, 0.3385, 0.25], ["O", "8f", 0.0493, 0.171, 0.0881], ["O", "8f", 0.1098, 0.4839, 0.3877], ["O", "8f", 0.1869, 0.1308, 0.8067]], "relaxed_in": "r²SCAN", "starting_structure": "a calculated one from the Alexandria database"}, "ground_state": {"method": "r²SCAN", "program": "dft", "energy_above_hull_meV_per_atom": 80, "magnetic_order": "none"}, "run_times": {"this_property": ["r²SCAN single point with band energies, 5 runs (20 atoms, 48 k-points): from 8 s (bands at 72 k-points) to 22 s (bands at 320 k-points) on 16 vCPUs (AMD EPYC), summing to 88 s.", "r²SCAN single point with band energies (20 atoms, 48 k-points, bands at 2 k-points): 10 s on 4 vCPUs (AMD EPYC).", "BoltzTraP2, band interpolation and Boltzmann transport (20 atoms, 7 bands, 507 irreducible k-points): 10 s on 4 vCPUs (AMD EPYC).", "Together these used 25 vCPU-minutes."]}}